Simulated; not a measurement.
{"formula": "LiYSe2", "space_group": "R-3m", "property": "Seebeck coefficient against doping and temperature", "of": {"carriers": "electrons"}, "method": {"name": "Boltzmann equation at a constant relaxation time, on HSE06's bands with spin–orbit coupling, as our own script fitted them to its levels and r²SCAN's", "program": "The DFT code and BoltzTraP2 26.3.1", "known_error": "In our only tests with gaps over 1 eV in r²SCAN, on three oxides and TiCoSb, whose gaps reach 2.2 eV, it fell short of all 14 measured coefficients, typically by a third."}, "notes": ["BoltzTraP2 interpolated the bands from 272 k-points that symmetry leaves distinct, and misses further points near the edges by about 1 meV.", "Each mass is that of one parabolic band with as many electrons and the same conductivity or Seebeck coefficient.", "The values without an axis are for grains of all orientations side by side.", "While one sign of carrier conducts, the coefficient depends on how the relaxation time changes with energy, and not on its length. The second set of values has scattering in proportion to the density of states, which in doped crystals missed measurements by more, nearly always falling short, and sometimes had the wrong sign.", "The highest power factor is sought among the dopings of 10¹⁷ to 10²¹ per cm³ that give the coefficient the carriers' own sign, and leave the Fermi level within 0.5 eV of the gap.", "Doping only moves the Fermi level in the static crystal's bands, which is crude at 10²¹ per cm³. Phonon drag and polarons are left out, and whether the crystal can be so doped or so heated isn't calculated.", "The remaining notes are on the crystal's structure and ground state.", "The gap in r²SCAN is typically 20 to 30% too narrow, by our tests."], "caution": "The crystal's structure or ground state is in some doubt; see the notes after the results.", "structure": {"cell": {"a": 4.063, "c": 19.479}, "sites": [["Li", "3a", 0, 0, 0], ["Y", "3b", 0, 0, 0.5], ["Se", "6c", 0, 0, 0.2506]], "relaxed_in": "r²SCAN", "starting_structure": "a calculated one from the Materials Project"}, "values": {"net_doping_per_cm3": [1e+18, 1e+19, 1e+20, 1e+21], "seebeck_coefficient_microvolt_per_K": {"300 K": [-507, -311, -134, -35], "600 K": [-599, -401, -211, -69], "900 K": [-653, -455, -261, -100]}, "seebeck_coefficient_with_scattering_by_density_of_states_microvolt_per_K": {"300 K": [-457, -263, -97, -17], "600 K": [-548, -351, -165, -37], "900 K": [-600, -402, -210, -57]}, "seebeck_coefficient_by_axis_microvolt_per_K": {"a": {"300 K": [-508, -312, -135, -36], "600 K": [-600, -402, -212, -72], "900 K": [-656, -458, -264, -105]}, "c": {"300 K": [-506, -310, -132, -32], "600 K": [-595, -397, -207, -62], "900 K": [-646, -448, -254, -87]}}, "conductivity_over_relaxation_time_1e18_per_ohm_m_s": {"300 K": [0.065, 0.64, 6.3, 55], "600 K": [0.062, 0.62, 6.1, 54], "900 K": [0.059, 0.59, 5.8, 53]}, "conductivity_over_relaxation_time_by_axis_1e18_per_ohm_m_s": {"a": {"300 K": [0.069, 0.69, 6.8, 61], "600 K": [0.067, 0.67, 6.6, 60], "900 K": [0.065, 0.65, 6.4, 59]}, "c": {"300 K": [0.055, 0.55, 5.3, 43], "600 K": [0.052, 0.52, 5.0, 42], "900 K": [0.048, 0.48, 4.7, 40]}}, "fermi_level_above_the_conduction_band_bottom_eV": {"300 K": [-0.09, -0.03, 0.06, 0.3], "600 K": [-0.23, -0.11, 0.03, 0.29], "900 K": [-0.4, -0.22, -0.02, 0.27]}, "conductivity_mass_in_electron_masses": {"300 K": [0.44, 0.44, 0.45, 0.51], "600 K": [0.46, 0.46, 0.46, 0.52], "900 K": [0.48, 0.48, 0.48, 0.54]}, "seebeck_mass_in_electron_masses": {"300 K": [1.1, 1.1, 1.1, 1.2], "600 K": [1.1, 1.1, 1.1, 1.2], "900 K": [1.1, 1.1, 1.2, 1.2]}, "highest_power_factor_over_relaxation_time_1e10_W_per_m_K2_s": {"300 K": 11, "600 K": 31, "900 K": 55}, "doping_at_that_power_factor_per_cm3": {"300 K": 1e+20, "600 K": 3e+20, "900 K": 5e+20}, "seebeck_coefficient_at_that_power_factor_microvolt_per_K": {"300 K": -132, "600 K": -136, "900 K": -136}, "gap_of_these_bands_eV": 2.28}, "ground_state": {"method": "r²SCAN", "program": "dft", "energy_above_hull_meV_per_atom": 0, "magnetic_order": "none"}, "notes_on_the_results": {"notes": ["The bands are r²SCAN's, corrected by a fit to HSE06's own levels at 58 k-points. Near the edges the fit misses a point that is left out of it by about 1 meV, on average.", "The bands have a gap of 2.28 eV, against a gap of 1.89 eV in r²SCAN with spin–orbit coupling.", "Within 0.3 eV of their bottom, the conduction bands have minima at the zone-boundary point k = (0, 0.5, 1) (3 valleys). Here k is in the reciprocal axes of the conventional cell. Valleys with a barrier of under 15 meV between them count as one.", "The remaining notes are on the crystal's structure and ground state.", "Learned potentials relaxed some other structures of this formula and put them higher, and DFT didn't calculate them, so one may still be lower."]}, "run_times": {"this_property": ["r²SCAN+SOC single point with band energies, 2 runs (4 atoms, 108 k-points): 6 s (bands at 10 k-points) and 18 s (bands at 58 k-points) on 4 vCPUs.", "r²SCAN+SOC single point with band energies, 2 runs (4 atoms, 108 k-points): 9 s (bands at 117 k-points) and 10 s (bands at 137 k-points) on 16 vCPUs (AMD EPYC).", "Gaussian-process model of a hybrid's correction to the bands, 3 runs: 1 to 2 s each on 4 vCPUs (AMD EPYC), summing to 5 s.", "HSE06+SOC single point with band energies, 2 runs (4 atoms, 64 k-points, light settings): 41 s (bands at 28 k-points) and 42 s (bands at 20 k-points) on 16 vCPUs (AMD EPYC).", "BoltzTraP2, band interpolation and Boltzmann transport (4 atoms, 4 bands, 272 irreducible k-points): 7 s on 4 vCPUs (AMD EPYC).", "BoltzTraP2, band interpolation and search for valleys (4 atoms, 4 bands, 272 irreducible k-points): 6 s on 4 vCPUs (AMD EPYC).", "Together these used 30 vCPU-minutes."]}}